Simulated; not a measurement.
{"formula": "C16H19NO3S", "space_group": "P2_1", "property": "relaxed structure and formation energy", "method": {"name": "r²SCAN+rVV10", "program": "dft", "known_error": "On molecular and organic crystals with hydrogen in our tests, none with a Hubbard U, it put 14 formation energies 0.1 eV per atom below their measured enthalpies, and made volumes 5% too small, on average. Its competing phases and elements may have used any of our builds. Put on one zero, their energies agreed within 0.13 meV per atom in nine of ten, but about one magnetic run in fifty ended in another state."}, "notes": ["The hull is built from a list of measured and predicted phases of these elements, in the same method. Most of those were relaxed by a learned potential and then loosely by DFT, which in a few left the potential's cell as it was.", "The formation energy leaves out zero-point energy, which matters with so much hydrogen.", "The cohesive energy is relative to free atoms, and not to free molecules.", "An organic compound can lie far above the hull and still keep, since its bonds change only over high barriers.", "The groups are judged by their atoms' distances, and leave out bonds to metals.", "A label such as C1 counts that element's sites, in the structure's order.", "The formation energy is relative to graphite, H₂ molecules, O₂ molecules, N₂ molecules and orthorhombic S₈.", "Our list of phases has no other structure of this formula, so none was compared.", "In a crystal of molecules, the gap in r²SCAN+rVV10 was typically 35 to 45% narrower than by G₀W₀ in our tests."], "values": {"formation_energy_eV_per_atom": -0.181, "energy_above_hull_meV_per_atom": 184, "cohesive_energy_eV_per_atom": 4.79, "band_gap_eV": 3.16, "gap_is_direct": false, "least_direct_gap_eV": 3.28, "density_g_per_cm3": 1.44, "volume_Å3_per_atom": 8.79, "magnetic_order": "none", "covalent_groups_of_non_metals_per_formula_unit": {"C16H19NO3S": 1}, "dimensions_of_bonding": 0, "is_polar": true, "nearest_neighbours_Å": {"C–H": 1.08, "C–O": 1.23, "C–C": 1.35, "O–S": 1.44, "C–N": 1.47}, "neighbours": {"C1 and C3": "2 H at 1.09 Å (108 to 110° apart), 1 N at 1.47 to 1.48 Å and 1 C at 1.53 to 1.54 Å (N–C–C 101 to 104°)", "C2": "2 H at 1.09 and 1.10 Å (107° apart) and 2 C at 1.51 and 1.53 Å (C–C–C 113°)", "C4 and C6": "1 H at 1.09 to 1.10 Å and 3 C at 1.50 to 1.54 Å", "C5": "1 O at 1.23 Å and 2 C at 1.45 and 1.51 Å", "C7, C11, C12, C13 and C14": "1 H at 1.08 to 1.09 Å and 2 C at 1.35 to 1.45 Å (C–C–C 119 to 123°)", "C8 and C16": "3 C at 1.35 to 1.50 Å", "C9 and C15": "3 H at 1.09 Å and 1 C at 1.49 to 1.50 Å", "C10": "2 C at 1.39 and 1.40 Å (121° apart) and 1 S at 1.76 Å", "H1, H2, H3, H4, H5, H6, H7, H8, H9, H10, H11, H12, H13, H14, H15, H16, H17, H18 and H19": "1 C at 1.08 to 1.10 Å", "O1": "1 C at 1.23 Å", "O2 and O3": "1 S at 1.44 Å", "N": "2 C at 1.47 and 1.48 Å and 1 S at 1.63 Å", "S": "2 O at 1.44 Å (120° apart), 1 N at 1.63 Å and 1 C at 1.76 Å"}, "lowest_mixture_of_other_formulas": [{"formula": "C", "share_of_atoms": 0.344}, {"formula": "CH4", "space_group": "I-43m", "share_of_atoms": 0.281, "formation_energy_eV_per_atom": -0.258, "structure_is_from": "the Materials Project"}, {"formula": "H2O", "space_group": "R-3", "share_of_atoms": 0.225, "formation_energy_eV_per_atom": -1.067, "structure_is_from": "the Materials Project"}, {"formula": "(NH4)2S", "space_group": "Fm-3m", "share_of_atoms": 0.103, "formation_energy_eV_per_atom": -0.377, "structure_is_from": "OQMD"}, {"formula": "(NH4)2S5", "space_group": "P2_1/c", "share_of_atoms": 0.047, "formation_energy_eV_per_atom": -0.3, "structure_is_from": "the Materials Project"}], "energy_above_that_mixture_meV_per_atom": 184}, "structure": {"cell": {"a": 10.991, "b": 5.981, "c": 11.206, "beta": 107.25}, "sites": [["C", "2a", 0.0121, 0, 0.3101], ["C", "2a", 0.0091, 0.0586, 0.8441], ["C", "2a", 0.0522, 0.6178, 0.3899], ["C", "2a", 0.0561, 0.1185, 0.7329], ["C", "2a", 0.1036, 0.1123, 0.9685], ["C", "2a", 0.1085, 0.3581, 0.7435], ["C", "2a", 0.185, 0.3063, 0.9742], ["C", "2a", 0.1867, 0.4248, 0.8725], ["C", "2a", 0.2683, 0.6265, 0.8827], ["C", "2a", 0.3278, 0.8388, 0.4], ["C", "2a", 0.3437, 0.9835, 0.3085], ["C", "2a", 0.3808, 0.6246, 0.4138], ["C", "2a", 0.4148, 0.9142, 0.2315], ["C", "2a", 0.4509, 0.5584, 0.3355], ["C", "2a", 0.45, 0.1272, 0.8357], ["C", "2a", 0.4697, 0.7019, 0.244], ["H", "2a", 0.008, 0.6603, 0.6534], ["H", "2a", 0.0177, 0.3825, 0.1567], ["H", "2a", 0.0226, 0.5495, 0.4669], ["H", "2a", 0.062, 0.0266, 0.24], ["H", "2a", 0.0759, 0.6574, 0.1588], ["H", "2a", 0.1338, 0.5202, 0.3822], ["H", "2a", 0.1303, 0.0021, 0.726], ["H", "2a", 0.1672, 0.3769, 0.6802], ["H", "2a", 0.2106, 0.7707, 0.8405], ["H", "2a", 0.2441, 0.3558, 0.0665], ["H", "2a", 0.301, 0.1483, 0.2981], ["H", "2a", 0.3188, 0.6664, 0.9796], ["H", "2a", 0.3357, 0.6043, 0.8287], ["H", "2a", 0.3682, 0.513, 0.4855], ["H", "2a", 0.3509, 0.1075, 0.7787], ["H", "2a", 0.427, 1.0268, 0.1598], ["H", "2a", 0.4529, 0.2462, 0.9103], ["H", "2a", 0.4807, 0.9639, 0.8778], ["H", "2a", 0.4939, 0.3935, 0.3465], ["O", "2a", 0.1085, 0.0016, 0.062], ["O", "2a", 0.2346, 0.161, 0.5043], ["O", "2a", 0.2629, 0.7817, 0.6023], ["N", "2a", 0.0852, 0.857, 0.4136], ["S", "2a", 0.2308, 0.921, 0.4923]], "relaxed_in": "r²SCAN+rVV10", "before_relaxation": {"source": "a measured one from the Crystallography Open Database", "space_group": "P2_1", "cell": {"a": 11.23, "b": 6.119, "c": 11.449, "beta": 107.07}, "sites": [["C", "2a", 0.0085, 0, 0.3086], ["C", "2a", 0.0081, 0.0751, 0.8439], ["C", "2a", 0.0474, 0.6243, 0.3865], ["C", "2a", 0.0568, 0.126, 0.7348], ["C", "2a", 0.1012, 0.1276, 0.9645], ["C", "2a", 0.1087, 0.3592, 0.7434], ["C", "2a", 0.1831, 0.3152, 0.9686], ["C", "2a", 0.1863, 0.4256, 0.8692], ["C", "2a", 0.2676, 0.6234, 0.877], ["C", "2a", 0.321, 0.833, 0.396], ["C", "2a", 0.3378, 0.9687, 0.3056], ["C", "2a", 0.3734, 0.6251, 0.4143], ["C", "2a", 0.4103, 0.896, 0.2333], ["C", "2a", 0.446, 0.5572, 0.3412], ["C", "2a", 0.453, 0.1146, 0.8254], ["C", "2a", 0.465, 0.6911, 0.2503], ["H", "2a", 0.0119, 0.6413, 0.6596], ["H", "2a", 0.0136, 0.4181, 0.1577], ["H", "2a", 0.0172, 0.5647, 0.453], ["H", "2a", 0.0525, 0.0275, 0.2467], ["H", "2a", 0.0688, 0.6603, 0.1642], ["H", "2a", 0.119, 0.5359, 0.38], ["H", "2a", 0.1229, 0.0186, 0.7317], ["H", "2a", 0.1615, 0.371, 0.687], ["H", "2a", 0.2159, 0.7493, 0.841], ["H", "2a", 0.2364, 0.3604, 0.0456], ["H", "2a", 0.3005, 0.1095, 0.293], ["H", "2a", 0.3117, 0.6541, 0.9628], ["H", "2a", 0.3283, 0.5956, 0.8322], ["H", "2a", 0.36, 0.5315, 0.4754], ["H", "2a", 0.3661, 0.1102, 0.7743], ["H", "2a", 0.4224, 0.9888, 0.1712], ["H", "2a", 0.4608, 0.2159, 0.8936], ["H", "2a", 0.479, 0.9681, 0.8575], ["H", "2a", 0.4833, 0.4164, 0.3537], ["O", "2a", 0.1047, 0.0233, 0.0566], ["O", "2a", 0.2291, 0.1537, 0.4928], ["O", "2a", 0.255, 0.7894, 0.5931], ["N", "2a", 0.0825, 0.8575, 0.4085], ["S", "2a", 0.2241, 0.9201, 0.484]]}}, "measured": ["Measured at 180 K: a = 11.230 Å, b = 6.119 Å, c = 11.449 Å and β = 107.07° (Journal of the American Chemical Society, 2012; COD 4119034). The relaxed volume is 6.5% smaller. In the measured cell, the relaxed fractional coordinates put every atom but H within 0.16 Å of its measured place, and every H within 0.30 Å. A measured place of H is often rough, above all where it was found with X-rays, which hardly see H and put it too near the atom that it is bonded to."], "notes_on_the_results": {"notes": ["DFT reaches this structure both by itself and after a learned potential has taken the relaxation's first steps. No distortion of lower symmetry was looked for, except any that an order of spins or orbitals brings, so the crystal may be unstable against one.", "Its volume ends 6% smaller than in the measured structure from which it began. The calculation leaves out thermal and zero-point expansion.", "The strongest bonds, judged by their lengths, form separate C₁₆H₁₉O₃NS groups, and the shortest contact between those is H–H at 1.92 Å. Between atoms other than H it is C–O at 3.18 Å.", "No moments survive from a start with parallel spins.", "The band gap is indirect, from the zone-boundary point k = (0.5, 0, −0.5) to the zone-boundary point k = (0.5, 0.5, 0). The least direct gap lies at a point near k = (0.43, 0.38, −0.49). Here k is in the reciprocal axes of the conventional cell."]}, "run_times": {"relaxation_and_ground_state": ["The learned potential PET-MAD, first guess at the structure, which DFT may not use (80 atoms): 57 s on 4 vCPUs (AMD EPYC).", "r²SCAN+rVV10 single point, 2 runs (80 atoms, 12 k-points, spin-polarised): 11 to 51 s each on 16 vCPUs.", "r²SCAN+rVV10 relaxation, 3 runs (80 atoms): from 24 s (12 k-points, 13 steps) to 60 s (60 k-points, 2 steps) on 16 vCPUs, summing to 2.2 min.", "r²SCAN+rVV10 single point with band energies, 2 runs (80 atoms, 18 k-points): 22 s (bands at 42 k-points) and 66 s (bands at 47 k-points) on 16 vCPUs.", "Together these used 79 vCPU-minutes."]}}